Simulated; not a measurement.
{"formula": "C10H13N2O7Re", "space_group": "P-1", "property": "electric field gradients and quadrupole couplings", "method": {"name": "r²SCAN+rVV10", "program": "dft", "known_error": "In our tests on 74 crystals, 83 quadrupole couplings of various elements lay typically 10% from the measured ones, and within 25% four times in five, though small ones can be far off."}, "notes": ["The gradients are for atoms at rest. Vzz is the tensor's principal value of largest size. A coupling is the size of eQVzz/h, for the isotope's tabulated quadrupole moment Q (Stone, IAEA, INDC(NDS)-0833, 2021). A site's number counts its element's sites in the structure's order. The gradients are calculated with harder PAW data than usual, which can change the gradients at elements other than Re by about a tenth.", "Spin–orbit coupling is left out, which can move the gradients at and beside Re. In our tests it moved some heavy elements' by next to nothing, and Bi's in Bi₂Se₃ by over half.", "Our tests had no ²H, and no ¹⁴N in a molecule. Where water or a CH₃, NH₃ or NH₄ group turns, a measured coupling is an average, and can be far smaller.", "The remaining notes are on the crystal's structure and ground state.", "In a crystal of molecules, the gap in r²SCAN+rVV10 was typically 35 to 45% narrower than by G₀W₀ in our tests."], "caution": "Some of these results are doubtful; see the notes after them.", "values": {"sites": {"N1": {"Vzz_1e21_V_per_m2": -4.77, "asymmetry": 0.89, "isotope": "14N", "quadrupole_coupling_size_MHz": 2.36, "highest_NQR_line_MHz": 2.29}, "N2": {"Vzz_1e21_V_per_m2": -5.61, "asymmetry": 0.39, "isotope": "14N", "quadrupole_coupling_size_MHz": 2.77, "highest_NQR_line_MHz": 2.35}, "H1": {"Vzz_1e21_V_per_m2": 3.06, "asymmetry": 0.11, "isotope": "2H", "quadrupole_coupling_size_MHz": 0.212, "highest_NQR_line_MHz": 0.165}, "H2": {"Vzz_1e21_V_per_m2": 2.56, "asymmetry": 0.06, "isotope": "2H", "quadrupole_coupling_size_MHz": 0.177, "highest_NQR_line_MHz": 0.135}, "H3": {"Vzz_1e21_V_per_m2": 2.26, "asymmetry": 0.19, "isotope": "2H", "quadrupole_coupling_size_MHz": 0.156, "highest_NQR_line_MHz": 0.124}, "H4": {"Vzz_1e21_V_per_m2": 3.13, "asymmetry": 0.1, "isotope": "2H", "quadrupole_coupling_size_MHz": 0.216, "highest_NQR_line_MHz": 0.167}, "H5": {"Vzz_1e21_V_per_m2": 2.7, "asymmetry": 0.12, "isotope": "2H", "quadrupole_coupling_size_MHz": 0.187, "highest_NQR_line_MHz": 0.146}, "H6": {"Vzz_1e21_V_per_m2": 2.63, "asymmetry": 0.04, "isotope": "2H", "quadrupole_coupling_size_MHz": 0.182, "highest_NQR_line_MHz": 0.138}, "H7": {"Vzz_1e21_V_per_m2": 2.69, "asymmetry": 0.02, "isotope": "2H", "quadrupole_coupling_size_MHz": 0.186, "highest_NQR_line_MHz": 0.141}, "H8": {"Vzz_1e21_V_per_m2": 2.6, "asymmetry": 0.05, "isotope": "2H", "quadrupole_coupling_size_MHz": 0.179, "highest_NQR_line_MHz": 0.137}, "H9": {"Vzz_1e21_V_per_m2": 3.35, "asymmetry": 0.09, "isotope": "2H", "quadrupole_coupling_size_MHz": 0.231, "highest_NQR_line_MHz": 0.179}, "H10": {"Vzz_1e21_V_per_m2": 2.57, "asymmetry": 0.04, "isotope": "2H", "quadrupole_coupling_size_MHz": 0.178, "highest_NQR_line_MHz": 0.135}, "H11": {"Vzz_1e21_V_per_m2": 2.66, "asymmetry": 0.04, "isotope": "2H", "quadrupole_coupling_size_MHz": 0.184, "highest_NQR_line_MHz": 0.14}, "H12": {"Vzz_1e21_V_per_m2": 2.63, "asymmetry": 0.06, "isotope": "2H", "quadrupole_coupling_size_MHz": 0.182, "highest_NQR_line_MHz": 0.139}, "H13": {"Vzz_1e21_V_per_m2": 2.63, "asymmetry": 0.06, "isotope": "2H", "quadrupole_coupling_size_MHz": 0.182, "highest_NQR_line_MHz": 0.139}, "Re": {"Vzz_1e21_V_per_m2": 9.76, "asymmetry": 0.5, "Vzz_axis": "at 23° to its shortest bond (to C)", "isotope": "187Re", "quadrupole_coupling_size_MHz": 458, "highest_NQR_line_MHz": 131}, "C1": {"Vzz_1e21_V_per_m2": -7.09, "asymmetry": 0.02}, "C2": {"Vzz_1e21_V_per_m2": -7.21, "asymmetry": 0.05}, "C3": {"Vzz_1e21_V_per_m2": 5.18, "asymmetry": 0.7}, "C4": {"Vzz_1e21_V_per_m2": -7.14, "asymmetry": 0.04}, "C5": {"Vzz_1e21_V_per_m2": 2.56, "asymmetry": 0.66}, "C6": {"Vzz_1e21_V_per_m2": -1.16, "asymmetry": 0.85}, "C7": {"Vzz_1e21_V_per_m2": 1.23, "asymmetry": 0.78}, "C8": {"Vzz_1e21_V_per_m2": 2.89, "asymmetry": 0.06}, "C9": {"Vzz_1e21_V_per_m2": 4.47, "asymmetry": 0.31}, "C10": {"Vzz_1e21_V_per_m2": -0.84, "asymmetry": 0.96}, "O1": {"Vzz_1e21_V_per_m2": -12.5, "asymmetry": 0.45, "isotope": "17O", "quadrupole_coupling_size_MHz": 7.74, "highest_NQR_line_MHz": 2.24}, "O2": {"Vzz_1e21_V_per_m2": 0.79, "asymmetry": 0.95, "isotope": "17O", "quadrupole_coupling_size_MHz": 0.49, "highest_NQR_line_MHz": 0.131}, "O3": {"Vzz_1e21_V_per_m2": 12.1, "asymmetry": 0.22, "isotope": "17O", "quadrupole_coupling_size_MHz": 7.48, "highest_NQR_line_MHz": 2.22}, "O4": {"Vzz_1e21_V_per_m2": -0.88, "asymmetry": 0.93, "isotope": "17O", "quadrupole_coupling_size_MHz": 0.544, "highest_NQR_line_MHz": 0.146}, "O5": {"Vzz_1e21_V_per_m2": 1.08, "asymmetry": 0.69, "isotope": "17O", "quadrupole_coupling_size_MHz": 0.671, "highest_NQR_line_MHz": 0.187}, "O6": {"Vzz_1e21_V_per_m2": -13.0, "asymmetry": 0.39, "isotope": "17O", "quadrupole_coupling_size_MHz": 8.02, "highest_NQR_line_MHz": 2.34}, "O7": {"Vzz_1e21_V_per_m2": 10.2, "asymmetry": 0.74, "isotope": "17O", "quadrupole_coupling_size_MHz": 6.33, "highest_NQR_line_MHz": 1.75}}}, "structure": {"cell": {"a": 6.664, "b": 8.412, "c": 11.411, "alpha": 86.71, "beta": 78.27, "gamma": 84.77}, "sites": [["N", "2i", 0.1257, 0.1182, 0.0871], ["N", "2i", 0.2453, 0.1726, 0.2949], ["H", "2i", -0.0229, 0.1474, 0.0789], ["H", "2i", 0.1209, 0.3623, 0.1221], ["H", "2i", 0.1413, 0.4336, 0.4543], ["H", "2i", 0.129, 0.2575, 0.3237], ["H", "2i", 0.1956, 0.0534, 0.0137], ["H", "2i", 0.2707, 0.3896, 0.7742], ["H", "2i", 0.231, 0.6896, 0.7608], ["H", "2i", 0.3224, 0.2953, 0.0043], ["H", "2i", 0.3289, 0.1521, 0.3605], ["H", "2i", 0.3486, 0.4779, 0.2246], ["H", "2i", 0.4743, 0.3901, 0.6472], ["H", "2i", 0.4347, 0.688, 0.6363], ["H", "2i", 0.4473, 0.5744, 0.8943], ["Re", "2i", 0.1418, 0.9497, 0.2423], ["C", "2i", 0.1416, 0.0276, 0.6844], ["C", "2i", 0.0948, 0.7674, 0.1632], ["C", "2i", 0.1793, 0.4643, 0.6121], ["C", "2i", 0.1828, 0.8271, 0.3817], ["C", "2i", 0.233, 0.2626, 0.0923], ["C", "2i", 0.333, 0.4553, 0.6913], ["C", "2i", 0.3748, 0.6239, 0.7202], ["C", "2i", 0.3768, 0.2331, 0.1824], ["C", "2i", 0.4701, 0.9076, 0.8631], ["C", "2i", 0.4741, 0.3867, 0.1952], ["O", "2i", 0.0028, 0.5272, 0.6425], ["O", "2i", 0.0692, 0.6597, 0.1103], ["O", "2i", 0.2463, 0.4047, 0.5062], ["O", "2i", 0.2009, 0.7586, 0.4708], ["O", "2i", 0.3137, 0.0146, 0.637], ["O", "2i", 0.2955, 0.8833, 0.9187], ["O", "2i", 0.4592, 0.9546, 0.1545]], "relaxed_in": "r²SCAN+rVV10", "starting_structure": "a measured one from the Crystallography Open Database"}, "ground_state": {"method": "r²SCAN+rVV10", "program": "dft", "energy_above_hull_meV_per_atom": 136, "magnetic_order": "none"}, "notes_on_the_results": {"notes": ["By Löwdin's projections, Re's d orbitals hold 5.77 electrons, and dxy + dx²−y² − (dxz + dyz)/2 − dz² is −0.06, with z along the axis of Vzz. These counts move charge from anions to cations, so they compare only between sites with like neighbours, and to about 0.03 electron. A positive imbalance makes Vzz more positive, but uneven p orbitals, which aren't counted, often outweigh it.", "Where the asymmetry is near 1, Vzz's sign and axis say little.", "The remaining notes are on the crystal's structure and ground state.", "The crystal's relaxation moved far from the starting structure.", "Its volume ends 7% smaller than in the measured structure from which it began. The calculation leaves out thermal and zero-point expansion."]}, "run_times": {"this_property": ["r²SCAN+rVV10 single point with electric field gradients (66 atoms, 72 k-points, 800 eV cutoff): 92 s on 16 vCPUs (AMD EPYC).", "r²SCAN+rVV10 single point (66 atoms, 72 k-points): 47 s on 16 vCPUs (AMD EPYC).", "Together these used 37 vCPU-minutes."]}}